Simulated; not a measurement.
{"film": "NiAl", "face": "NiAl(110)", "precursor": "Ni(CH2CHCH2)2", "co_reactants": ["AlCl3", "H2"], "about": "A calculated cycle of thermal atomic layer deposition (ALD), in growth on one face of the film itself, so it says nothing of nucleation on another material. Its values are calculated, and use a measurement only where they say so. The precursor and the process may never have been tried, and volatility wasn't calculated. * marks an adsorbed species, (g) a gas and (s) a solid. Formulas show which atoms are joined, and no multiple bonds.", "caveat": "In rev-vdW-DF2's tests of this slab with Cl, CO and an adatom, a finer k-mesh than the energies' moved an energy of adsorption by up to 0.02 eV (1.2%), a wider cell (where the site was the same) by 0.01 eV (1.1%), and more held layers by 0.04 eV (2.9%), where the percentages are of those energies' mean size.", "series": ["Thermal ALD on NiAl(110) with AlCl3 and then H2, in which the metal's precursor changes", "Thermal ALD on NiAl(110) from Ni(CH2CHCH2)2, in which the co-reactant changes", "Thermal ALD from Ni(CH2CHCH2)2 and AlCl3 and then H2, in which the film or its face changes"], "conditions": "Ni(CH2CHCH2)2 at 10 Pa for 2 s, then AlCl3 at 100 Pa for 10 s, then H2 at 100 Pa for 10 s, each followed by 5 s in vacuum. Single AlCl3 units are in equilibrium with larger molecules, which are taken to land as such units with no barrier.", "method": {"slab": "The slab was cut from the crystal at rev-vdW-DF2's lattice (a = 2.881 Å), and is 6.2 Å thick, with its lowest 50% of atoms held and Al and Ni outermost. In rev-vdW-DF2 it had the lowest surface energy of 8 endings of 5 low-index faces that aren't polar, each in its smallest cell, at chemical potentials midway between those of the film's equilibria with its two neighbouring solids.", "dft": "Plane-wave PAW DFT in our DFT code. Each adsorbed fragment and each step was calculated alone on a slab about 11 to 14 Å wide. Learned potentials proposed poses and paths, and rev-vdW-DF2 gave the structures and the adsorbates' harmonic vibrations. r²SCAN+rVV10, optB88-vdW and RPBE are single points on those. optB88-vdW is close kin to rev-vdW-DF2, so their agreement shows little. RPBE has no dispersion, and can leave a molecule unbound on those structures, which acts as a false barrier to its landing, so its kinetics means little for bulky precursors.", "network": "The steps were listed by rule: the loss of each ligand, the scissions of small fragments, chosen transfers of H and of ligands, and the ways to volatile products. A step outside that list may be faster. A metal complex or silane that any of our cycles doses is taken only in the pose in which it lands, even where a step makes it on the face. Some have a form that is lower by 0.2 to about 2 eV, so such a step can be far too slow. A larger ligand breaks down only by the one or two routes that a rough search with the learned potential PET-MAD found easiest, and takes H in one order. That choice matters: for one Ru precursor, adding other cycles' carbon fragments cut the growth 7 to 600 times, and the precursor's own deposition thousands of times. The co-reactant by itself runs on all this cycle's steps, which depend on the precursor's ligands, so its own deposit, and whether growth counts as self-limited, can differ greatly between cycles on one face.", "rates": "Harmonic transition-state theory, on the adsorbates' own modes less a saddle's lowest, with those under 50 cm⁻¹ raised to that, and ideal gases with their full entropy. There's no tunnelling, and equivalent paths count once. Diffusion and a molecule's landing in its adsorbed state are assumed to have no barrier. An atom joins or leaves a solid, with no barrier, as a bare adatom. On a flat face a lone one usually lies well above the solid, so the last ligand may leave more easily at a real step or island. A metal atom can also do so with one of the face's O, as at a kink, and in a further run with one halogen. Either can give etching, which may or may not be real. Where DFT's layers of a compound film's own elements, or of Al or Zn, gather into islands, atoms also pass straight between those and the solids, which can speed etching as well as growth, though a step's values are a lone adatom's. Other atoms first have to leave theirs.", "simulation": "Our own mean-field rate equations, with 15 sites a nm² and nothing fitted to measurements, ran from the clean face for up to 100 cycles. Residues can go on building up for thousands, so even a growth that isn't marked as still changing may later fall, or stop. By-products never return, one with a metal, Si or B but no C or H leaves no faster than its vapour pressure in that functional allows (where it isn't also a reactant, and the calculated solids and 100 Pa of O2 can make it up; RPBE's is often many powers of ten above the others', and can give false etching), and the face keeps its structure. In a cycle, residues stay on top and block the face, and a solid that their chemical potentials favour is only noted. The precursor was also run by itself, on the steps that all its cycles on this face share, and once more with its metal's carbides, nitrides, oxides and phosphides free to grow and one atomic layer of the film within reach. Any carbon of its own can also become graphite, with no barrier, in a third such run, and in no other. In those three its own O, and its N except on a nitride, are crowded as its other fragments are. No other solid has a surface of its own, so the model can miss the growth of an oxide that ends a real window. The cycles ended sooner only where they repeated exactly, or were very slow to integrate. Any others are marked as still changing if their deposit varied by over 5% plus 0.005 atoms a nm² in the last 30, unless they swing. A swing's mean can depend on the time steps. The metal and each calculated compound of the film's two elements can grow, with no barrier to nucleation or to mixing, though a bare metal atom reaches a compound only through its pure solid, and one atomic layer of the earlier film can react in each cycle, or in the whole of a reactant's run by itself. Many windows rest on that depth. Bare foreign adatoms that are under 1e-20 a site name no solid, unless the face also holds islands of them, or bare carbon chains.", "crowding": "A fragment's binding weakens as in DFT's layers of it, or of one with the same two or more atoms other than H, and steeply beyond the densest, which a small cell can make too sharp for a large ligand. Any other, and NH3, is raised by the layer's spreading pressure times its van der Waals footprint, and if it's volatile by at most its binding. Any attraction in DFT's layers is left out, unless single atoms gather into islands. A gas with a calculated vapour pressure counts as volatile above 1e-4 Pa, a sharp switch that can itself start or stop the growth. Only this cycle's own layers lend their curves, so another cycle on this face may crowd the same fragment differently. A molecule that may lie on top of the layer takes almost no room, so one that evaporates slowly can pile up past a layer. A metal complex's saddle is raised as its reactants are, and any other by the mean of its two sides. There are no hydrogen bonds between unlike species, so NH3 and H2O are hindered too much. In 5678 of our rev-vdW-DF2 calculations of a fragment or a saddle in a layer of another, made after this rule was chosen, the mean rise was 0.52 eV, and 0.80 eV by this rule, whose mean error was 0.50 eV (77% of the rises' mean size). 40% of those layers were of O, CO, Cl or F, and 75% on pure metals. A full layer can jam, since a step's products need their whole size in it, which can give a false lack of growth. Growth can be very sensitive to those sizes: making one residue 7% smaller cut one cycle's a hundredfold, and giving fragments that differ only in H their own sizes, in place of one, moved some onsets by over 200 K, in several functionals alike. The model also assumes that H crowds only H, that bare metal atoms crowd only each other, that a co-reactant's own O, N, halogen, Si, B, Al or Zn species crowd only each other (but for O beside a halide or oxide precursor), and that all the rest crowd each other. In DFT's layers those groups do crowd each other. The assumption stands in for a real layer's defects and for reactions on top of it, so the groups' amounts can add up to more than a real face holds. One further run has a single group. Where a layer was calculated in two cells, and its lone fragment binds more strongly in the wider one than in the narrower, that gain is left out, as is any smaller repulsion."}, "checks_against_measurements": ["This model missed our pass mark against published processes (70% of each outcome right, and temperatures within 50 K, better than guessing their median and 75% in order). So did an earlier version, whose cases guided its changes. It ran at its own doses, on flat faces, and is fitted to no case, but wasn't built blind to any. Growth counted, self-limited or not, at any temperature that the paper tried, unless one foreign solid stayed favoured. The figures are rev-vdW-DF2's. Its new cases are too few for a pass. Of 6 processes that grew the metal, it grew it in 3, but all of those are just old cases with one more dose. In 6 that grew an oxide or a nitride, it grew no metal, but nothing else either. For 7 precursors, its temperatures of decomposition were a mean 219 K from the published ones (42% of the absolute temperature; +162 K with its sign), or 120 K (23%; +40 K) if their carbon can become graphite, against 85 K for guessing their median. Many of the published ones are only upper bounds, and one is disputed. On the old cases, which are no test of the changes, it grew the metal in 19 of the 24 that did (RPBE in 4, and rev-vdW-DF2 in 2 if every adsorbate crowds every other), and wrongly in 3 of the 11 that didn't. It was off by 78 K (16%; +58 K) in 18 lowest reported temperatures of growth, against 47 K for guessing, and by 267 K (50%; +255 K) in 8 of decomposition, or 126 K (24%; +37 K) with graphite, against 86 K. Temperatures outside 50 to 650 °C count as those ends, and without graphite 9 of the 15 precursors didn't decompose below 650 °C. Most of the processes that grew the metal burn the ligands of Ru, Rh or Ir, and none confirms the model's growth from a chloride, or of a silicide or an aluminide.", "Against the tabulated enthalpies of 26 whole reactions of 12 precursors (halides, carbonyls and RuO₄), for each molecule of precursor, the mean absolute error was 1.57 eV (47% of the mean size) in rev-vdW-DF2, 1.59 (47%) in r²SCAN+rVV10, 1.94 (57%) in optB88-vdW and 1.76 (52%) in RPBE. Every one was too far uphill in every method, so the methods' spread doesn't show this error. VASP repeated three of them in all but RPBE, and was a further 0.05 to 0.36 eV uphill (2% to 13% of the error). In rev-vdW-DF2, 93 differences between them of over 0.3 eV (5.1 on average) were 15% off, and 95% had the right sign. So rev-vdW-DF2 missed our pass mark (0.5 eV and 15%). For 3 that burn two precursors' ligands, the mean absolute error was 5.53 eV (8.9% of the mean size) in rev-vdW-DF2, 4.46 (7.1%) in r²SCAN+rVV10, 5.67 (9.1%) in optB88-vdW and 4.88 (7.8%) in RPBE. So rev-vdW-DF2 missed our pass mark (the same).", "Against 15 barriers of small molecules on Ru, Rh, Ir and NiAl, derived from measurements (three are those of functionals that match molecular beams, one of them RPBE), the mean absolute error was 0.41 eV (46% of the mean size) in rev-vdW-DF2, 0.50 (55%) in r²SCAN+rVV10, 0.35 (39%) in optB88-vdW and 0.16 (18%) in RPBE. On average rev-vdW-DF2 put the 7 from the gas 0.56 eV (77%) too low, the 5 splittings on the surface 0.29 eV (31%) too low and the 3 recombinations 0.28 eV (22%) too high. In rev-vdW-DF2, 29 differences between them of over 0.2 eV (0.87 on average) were 58% off, and 86% had the right sign. So rev-vdW-DF2 missed our pass mark (0.2 eV and 25%, with differences under 50% off and 85% right in sign). RPBE met it. Trends between faces are barely tested. No measured case had a halogen, a precursor or a large ligand, or was on Mo or a silicide.", "Against 9 binding energies of H, O and small molecules on Ru, Rh and Ir, derived from measurements, the mean absolute error was 0.33 eV (29% of the mean size) in rev-vdW-DF2, 0.49 (43%) in r²SCAN+rVV10, 0.33 (29%) in optB88-vdW and 0.29 (25%) in RPBE. In rev-vdW-DF2, all of them were too strong. RPBE's error is mostly that of NH₃ and two alkanes, which it binds too weakly or not at all. In rev-vdW-DF2, 7 differences between them of over 0.2 eV (0.61 on average) were 25% off, and 100% had the right sign. So rev-vdW-DF2 missed our pass mark (0.2 eV and 25%, with differences under 50% off and 85% right in sign). Trends between faces are barely tested. No measured case had a halogen, a precursor or a large ligand, or was on Mo or a compound."], "this_network": {"fragments": 49, "steps": {"with a saddle": 65, "with no saddle on their lowest proposed path": 2, "dropped, since a fragment of theirs falls apart by itself": 1}, "layers": 11}, "how_steps_are_given": "Each functional's list is the reaction energy and the barrier (electronic, in eV), and log10 of the rate constant per second at 200, 300 and 400 °C. All are for the bare face, and count from reactants that lie apart, so crowding changes them. A rate is the constant times each reactant's coverage, and a landing's is for one site at its dose's pressure. The bonds and the prefactor are rev-vdW-DF2's, and the prefactor goes with the electronic barrier at 300 °C. The lists of fastest steps rank only scissions, chosen transfers and desorption, and not additions or most other reverse steps, which may be faster.", "cycle": {"simulation": "rev-vdW-DF2's at 275 °C", "outcome": "self-limited growth, off the film's composition, with solid C favoured", "its last cycle's balance for each Ni atom, to two figures, without traces but with side reactions, which an endless supply of gas can make huge": "Ni(CH2CHCH2)2(g) + 0.34 [AlCl3]2(g) + 0.89 H2(g) → 0.13 Ni5Al3(s) + 0.11 Ni3Al(s) + 0.16 AlCl3(g) + 0.11 CH3CHCH2(g) + 1.7 C2H4(g) + 1.1 C2H2(g) + 0.17 CH4(g) + 1.5 HCl(g)", "route": "One closed route along that cycle's net flows, for one unit of Ni5Al3. Others run beside it, so its net reaction needn't be the balance. On balance this route takes up no H2.", "net": {"reaction": "5 Ni(CH2CHCH2)2(g) + 3/2 [AlCl3]2(g) → Ni5Al3(s) + 11/2 C2H4(g) + 19/2 C2H2(g) + 9 HCl(g)", "electronic energy, and free energy at 200, 300 and 400 °C with each gas at 1 bar, in eV": {"rev-vdW-DF2": [25.52, 11.34, 8.75, 6.15], "r²SCAN+rVV10": [27.8, 13.62, 11.02, 8.43], "optB88-vdW": [25.71, 11.53, 8.93, 6.33], "RPBE": [23.33, 9.15, 6.55, 3.95]}, "agreement": "The functionals agree on the sign at 300 °C, where they differ by up to 4.47 eV, or 51% of its mean size.", "by_other_methods": {"about": "Enthalpy at 298 K, partly from measurement. The gases and the solid's free atoms are in each method, in Gaussians, with rev-vdW-DF2's vibrations. The atoms condense by their elements' measured enthalpies of sublimation (CRC Handbook, 2000), and a compound forms from its elements in rev-vdW-DF2. It has no spin–orbit coupling, whose lowering of a heavy atom would put deposition further downhill. No rate or simulation uses it. Against the tabulated enthalpies of 12 reductions of gaseous halides and oxides by H₂, the mean absolute error was 0.46 eV (20% of the mean size) in ωB97M-V, 0.55 (23%) in ωB97M(2) and 0.35 (15%) in CCSD(T). So ωB97M-V missed our pass mark (0.5 eV and 15%). On the 26 reactions by which the slabs' methods were checked, the mean absolute error was 0.72 eV (21% of the mean size) in ωB97M-V, 0.85 (25%) in ωB97M(2) and 0.32 (9.4%) in CCSD(T). On the 3 that burn ligands, the mean absolute error was 1.68 eV (2.7% of the mean size) in ωB97M-V, 1.68 (2.7%) in ωB97M(2) and 0.32 (2.1%) in CCSD(T) (on the 1 that gave a value). No scored case had Rh or Ir. The double hybrid ωB97M(2) can break down on Ni and Co complexes: it gives 4.0 eV for Ni(CO)4 → Ni + 4 CO, over twice CCSD(T)'s 1.9. No scored case had Co.", "enthalpy_at_25_°C_eV": {"CCSD(T)": 23.5, "ωB97M-V": 20.17, "ωB97M(2)": 28.63}}}, "doses": [{"dose": "Ni(CH2CHCH2)2", "sum": "5/4 Ni5Al3(s) + 5 Ni(CH2CHCH2)2(g) → 15/4 Ni3Al(s) + 19/2 C2H2(g) + 31/2 H2(g) + 11/2 C2*", "steps": [{"step": "Ni(CH2CHCH2)2(g) → Ni(CH2CHCH2)2*", "times": "5", "rev-vdW-DF2": [-0.97, 0.0, 3.8, 3.8, 3.8], "r²SCAN+rVV10": [-1.1, 0.0, 3.8, 3.8, 3.8], "optB88-vdW": [-0.99, 0.0, 3.8, 3.8, 3.8], "RPBE": [0.56, 0.56, -7.2, -6.0, -5.2]}, {"step": "Ni(CH2CHCH2)2* → Ni(CH2CHCH2)* + CH2CHCH2*", "times": "5", "rev-vdW-DF2": [-0.45, 0.13, 11.9, 12.2, 12.5], "r²SCAN+rVV10": [-0.48, 0.22, 10.9, 11.4, 11.7], "optB88-vdW": [-0.46, 0.04, 12.9, 13.0, 13.1], "RPBE": [-0.67, 0.0, 13.0, 13.1, 13.1], "bonds_at_the_saddle": "Ni–C 2.50 Å", "log10_prefactor": 13.3}, {"step": "Ni(CH2CHCH2)* → Ni(CH2CHCH)* + H*", "times": "5", "rev-vdW-DF2": [0.55, 1.24, 0.4, 2.4, 3.9], "r²SCAN+rVV10": [0.41, 1.19, 1.0, 2.9, 4.3], "optB88-vdW": [0.65, 1.39, -1.2, 1.1, 2.7], "RPBE": [0.95, 1.52, -2.5, 0.0, 1.8], "bonds_at_the_saddle": "C–H 1.62 Å", "log10_prefactor": 13.3}, {"step": "Ni(CH2CHCH)* → Ni* + CH2CHCH*", "times": "5", "rev-vdW-DF2": [0.49, 0.89, 3.6, 5.3, 6.4], "r²SCAN+rVV10": [0.56, 1.04, 2.0, 3.9, 5.3], "optB88-vdW": [0.48, 0.83, 4.2, 5.7, 6.8], "RPBE": [0.56, 0.87, 3.8, 5.4, 6.5], "bonds_at_the_saddle": "Ni–C 2.42 Å", "log10_prefactor": 13.1}, {"step": "CH2CHCH2* → CH2CHCH* + H*", "times": "5", "rev-vdW-DF2": [0.18, 0.87, 4.7, 6.0, 7.0], "r²SCAN+rVV10": [0.0, 0.78, 5.6, 6.8, 7.7], "optB88-vdW": [0.27, 0.97, 3.6, 5.2, 6.2], "RPBE": [0.43, 1.09, 2.3, 4.1, 5.3], "bonds_at_the_saddle": "C–H 1.79 Å", "log10_prefactor": 13.7}, {"step": "CH2CHCH* → CHCHCH* + H*", "times": "10", "rev-vdW-DF2": [0.04, 0.65, 7.4, 8.4, 9.1], "r²SCAN+rVV10": [-0.08, 0.66, 7.2, 8.3, 9.1], "optB88-vdW": [0.07, 0.68, 7.1, 8.2, 9.0], "RPBE": [0.17, 0.71, 6.7, 7.9, 8.7], "bonds_at_the_saddle": "C–H 1.83 Å", "log10_prefactor": 14.1}, {"step": "CHCHCH* → C2H2* + CH*", "times": "10", "rev-vdW-DF2": [0.06, 0.96, 3.2, 4.9, 6.1], "r²SCAN+rVV10": [0.0, 0.92, 3.6, 5.3, 6.4], "optB88-vdW": [0.09, 1.05, 2.2, 4.1, 5.4], "RPBE": [0.0, 0.91, 3.8, 5.4, 6.5], "bonds_at_the_saddle": "C–C 1.90 Å", "log10_prefactor": 13.4}, {"step": "2 CH* → C2H2*", "times": "5", "rev-vdW-DF2": [-0.52, 0.97, 2.6, 4.4, 5.7], "r²SCAN+rVV10": [-0.52, 1.05, 1.7, 3.7, 5.1], "optB88-vdW": [-0.5, 0.96, 2.7, 4.5, 5.8], "RPBE": [-0.55, 0.98, 2.5, 4.3, 5.6], "bonds_at_the_saddle": "C–C 2.20 Å", "log10_prefactor": 13.0}, {"step": "C2H2* → CHC* + H*", "times": "11/2", "rev-vdW-DF2": [0.48, 1.43, -0.3, 2.1, 3.8], "r²SCAN+rVV10": [0.38, 1.49, -1.0, 1.5, 3.3], "optB88-vdW": [0.51, 1.46, -0.7, 1.8, 3.6], "RPBE": [0.63, 1.56, -1.7, 1.0, 2.9], "bonds_at_the_saddle": "C–H 1.53 Å", "log10_prefactor": 14.7}, {"step": "C2H2* → C2H2(g)", "times": "19/2", "rev-vdW-DF2": [2.15, 2.15, -5.3, -1.4, 1.3], "r²SCAN+rVV10": [2.46, 2.46, -8.5, -4.1, -1.0], "optB88-vdW": [2.06, 2.06, -4.3, -0.6, 2.0], "RPBE": [1.46, 1.46, 2.0, 4.6, 6.5], "log10_prefactor": 17.5}, {"step": "CHC* → C2* + H*", "times": "11/2", "rev-vdW-DF2": [0.31, 1.29, 0.7, 2.9, 4.4], "r²SCAN+rVV10": [0.23, 1.29, 0.6, 2.8, 4.4], "optB88-vdW": [0.3, 1.3, 0.5, 2.7, 4.3], "RPBE": [0.36, 1.33, 0.2, 2.5, 4.1], "bonds_at_the_saddle": "C–H 1.44 Å", "log10_prefactor": 14.2}, {"step": "2 H* → H2*", "times": "31/2", "note": "Its top is the highest of several saddles.", "rev-vdW-DF2": [0.57, 0.78, 5.4, 6.9, 7.9], "r²SCAN+rVV10": [0.86, 0.87, 4.4, 6.1, 7.3], "optB88-vdW": [0.44, 0.78, 5.5, 7.0, 8.0], "RPBE": [0.36, 0.74, 5.8, 7.3, 8.3], "bonds_at_the_saddle": "H–H 1.26 Å", "log10_prefactor": 13.8}, {"step": "H2* → H2(g)", "times": "31/2", "rev-vdW-DF2": [0.04, 0.04, 11.8, 11.7, 11.6], "r²SCAN+rVV10": [0.04, 0.04, 11.8, 11.7, 11.6], "optB88-vdW": [0.05, 0.05, 11.6, 11.6, 11.5], "RPBE": [-0.01, 0.0, 12.3, 12.1, 11.9], "log10_prefactor": 12.0}, {"step": "Ni* → Ni(s)", "times": "5", "reaction_energy_eV": {"rev-vdW-DF2": -0.96, "r²SCAN+rVV10": -1.2, "optB88-vdW": -0.92, "RPBE": -0.87}}, {"step": "3/4 Ni5Al3(s) → 5/4 Ni3Al(s) + Al*", "times": "3", "reaction_energy_eV": {"rev-vdW-DF2": 1.41, "r²SCAN+rVV10": 1.49, "optB88-vdW": 1.36, "RPBE": 1.52}}, {"step": "5/3 Ni(s) + Al* → 1/3 Ni5Al3(s)", "times": "3", "reaction_energy_eV": {"rev-vdW-DF2": -1.7, "r²SCAN+rVV10": -1.75, "optB88-vdW": -1.65, "RPBE": -1.79}}]}, {"dose": "AlCl3", "sum": "15/4 Ni3Al(s) + 3/2 [AlCl3]2(g) → 9/4 Ni5Al3(s) + 9 Cl*", "steps": [{"step": "[AlCl3]2(g) → 2 AlCl3*", "times": "3/2", "rev-vdW-DF2": [-2.12, 0.0, 4.6, 3.9, 2.5], "r²SCAN+rVV10": [-2.22, 0.0, 4.7, 4.5, 3.7], "optB88-vdW": [-2.17, 0.0, 4.7, 4.1, 2.8], "RPBE": [-0.65, 0.0, 2.6, 1.1, 0.0]}, {"step": "AlCl3* → AlCl2* + Cl*", "times": "3", "rev-vdW-DF2": [0.25, 0.35, 9.1, 9.7, 10.2], "r²SCAN+rVV10": [0.15, 0.31, 9.5, 10.1, 10.5], "optB88-vdW": [0.33, 0.4, 8.5, 9.3, 9.8], "RPBE": [0.35, 0.47, 7.9, 8.7, 9.3], "bonds_at_the_saddle": "Al–Cl 2.91 Å", "log10_prefactor": 12.8}, {"step": "AlCl2* → AlCl* + Cl*", "times": "3", "rev-vdW-DF2": [0.41, 0.45, 7.8, 8.6, 9.2], "r²SCAN+rVV10": [0.33, 0.43, 8.1, 8.8, 9.4], "optB88-vdW": [0.46, 0.48, 7.5, 8.4, 9.0], "RPBE": [0.5, 0.54, 6.9, 7.9, 8.6], "bonds_at_the_saddle": "Al–Cl 3.14 Å", "log10_prefactor": 12.6}, {"step": "AlCl* → Al* + Cl*", "times": "3", "rev-vdW-DF2": [1.08, 1.11, 0.6, 2.6, 4.1], "r²SCAN+rVV10": [1.2, 1.29, -1.3, 1.1, 2.7], "optB88-vdW": [1.1, 1.12, 0.4, 2.5, 4.0], "RPBE": [1.43, 1.47, -3.2, -0.5, 1.4], "bonds_at_the_saddle": "Al–Cl 3.38 Å", "log10_prefactor": 12.4}, {"step": "5/4 Ni3Al(s) + Al* → 3/4 Ni5Al3(s)", "times": "3", "reaction_energy_eV": {"rev-vdW-DF2": -1.41, "r²SCAN+rVV10": -1.49, "optB88-vdW": -1.36, "RPBE": -1.52}}]}, {"dose": "H2", "sum": "31/2 H2(g) + 11/2 C2* + 9 Cl* → 11/2 C2H4(g) + 9 HCl(g)", "steps": [{"step": "H2(g) → H2*", "times": "31/2", "rev-vdW-DF2": [-0.04, 0.0, 5.8, 5.7, 5.7], "r²SCAN+rVV10": [-0.04, 0.0, 5.8, 5.7, 5.7], "optB88-vdW": [-0.05, 0.0, 5.8, 5.7, 5.7], "RPBE": [0.01, 0.01, 5.8, 5.7, 5.7]}, {"step": "H2* → 2 H*", "times": "31/2", "note": "Its top is the highest of several saddles.", "rev-vdW-DF2": [-0.57, 0.21, 8.8, 9.0, 9.2], "r²SCAN+rVV10": [-0.86, 0.01, 10.9, 10.8, 10.7], "optB88-vdW": [-0.44, 0.33, 7.5, 8.0, 8.3], "RPBE": [-0.36, 0.38, 6.9, 7.5, 7.9], "bonds_at_the_saddle": "H–H 1.26 Å", "log10_prefactor": 10.9}, {"step": "C2* + H* → CHC*", "times": "11/2", "rev-vdW-DF2": [-0.31, 0.98, 2.7, 4.6, 5.8], "r²SCAN+rVV10": [-0.23, 1.06, 1.9, 3.9, 5.2], "optB88-vdW": [-0.3, 1.0, 2.6, 4.4, 5.7], "RPBE": [-0.36, 0.97, 2.9, 4.7, 6.0], "bonds_at_the_saddle": "C–H 1.44 Å", "log10_prefactor": 13.2}, {"step": "CHC* + H* → CH2C*", "times": "11/2", "rev-vdW-DF2": [-0.18, 0.72, 5.2, 6.6, 7.5], "r²SCAN+rVV10": [-0.01, 0.81, 4.2, 5.7, 6.8], "optB88-vdW": [-0.21, 0.72, 5.2, 6.5, 7.5], "RPBE": [-0.39, 0.72, 5.2, 6.5, 7.5], "bonds_at_the_saddle": "C–H 1.54 Å", "log10_prefactor": 12.9}, {"step": "CH2C* + H* → CH2CH*", "times": "11/2", "rev-vdW-DF2": [0.03, 0.54, 7.0, 8.0, 8.8], "r²SCAN+rVV10": [0.11, 0.61, 6.2, 7.4, 8.3], "optB88-vdW": [-0.03, 0.52, 7.1, 8.2, 8.9], "RPBE": [0.03, 0.58, 6.6, 7.7, 8.5], "bonds_at_the_saddle": "C–H 1.77 Å", "log10_prefactor": 12.8}, {"step": "CH2CH* + H* → C2H4*", "times": "11/2", "rev-vdW-DF2": [-0.21, 0.69, 5.7, 7.0, 7.9], "r²SCAN+rVV10": [-0.06, 0.75, 5.1, 6.5, 7.5], "optB88-vdW": [-0.27, 0.74, 5.1, 6.5, 7.5], "RPBE": [-0.46, 0.63, 6.3, 7.5, 8.4], "bonds_at_the_saddle": "C–H 1.80 Å", "log10_prefactor": 13.1}, {"step": "C2H4* → C2H4(g)", "times": "11/2", "rev-vdW-DF2": [0.49, 0.49, 11.4, 12.1, 12.6], "r²SCAN+rVV10": [0.65, 0.65, 9.7, 10.7, 11.4], "optB88-vdW": [0.44, 0.44, 12.0, 12.6, 13.0], "RPBE": [-0.11, 0.0, 13.0, 13.1, 13.1], "log10_prefactor": 16.5}, {"step": "Cl* + H* → HCl*", "times": "9", "rev-vdW-DF2": [1.12, 1.27, 1.0, 3.3, 4.9], "r²SCAN+rVV10": [1.4, 1.53, -1.8, 1.0, 3.0], "optB88-vdW": [1.07, 1.26, 1.1, 3.4, 5.0], "RPBE": [0.75, 1.06, 3.2, 5.1, 6.5], "bonds_at_the_saddle": "Cl–H 1.49 Å", "log10_prefactor": 14.4}, {"step": "HCl* → HCl(g)", "times": "9", "rev-vdW-DF2": [0.23, 0.23, 11.6, 11.9, 12.1], "r²SCAN+rVV10": [0.24, 0.24, 11.6, 11.9, 12.1], "optB88-vdW": [0.27, 0.27, 11.2, 11.6, 11.9], "RPBE": [0.0, 0.0, 13.0, 13.1, 13.1], "log10_prefactor": 14.0}]}]}, "competing_reactions": {"fastest_steps_of_each_reactant_and_ligand": {"Ni(CH2CHCH2)2*": [{"step": "Ni(CH2CHCH2)2* → Ni(CH2CHCH2)* + CH2CHCH2*", "values": "as above"}, {"step": "Ni(CH2CHCH2)2* → Ni(CH2CHCH2)2(g)", "rev-vdW-DF2": [0.97, 0.97, 7.8, 9.5, 10.7], "r²SCAN+rVV10": [1.1, 1.1, 6.4, 8.3, 9.7], "optB88-vdW": [0.99, 0.99, 7.5, 9.3, 10.5], "RPBE": [-0.56, 0.0, 13.0, 13.1, 13.1], "log10_prefactor": 18.0}, {"step": "Ni(CH2CHCH2)2* → Ni(CH2CHCH2)(CH2CHCH)* + H*", "rev-vdW-DF2": [-0.47, 0.64, 7.4, 8.4, 9.1], "r²SCAN+rVV10": [-0.69, 0.57, 8.2, 9.1, 9.7], "optB88-vdW": [-0.31, 0.77, 6.0, 7.3, 8.2], "RPBE": [-0.46, 0.75, 6.3, 7.5, 8.4], "bonds_at_the_saddle": "C–H 1.79 Å", "log10_prefactor": 14.1}], "AlCl3*": [{"step": "AlCl3* → AlCl2* + Cl*", "values": "as above"}, {"step": "AlCl3* → AlCl3(g)", "rev-vdW-DF2": [1.69, 1.69, -0.9, 2.0, 4.1], "r²SCAN+rVV10": [1.83, 1.83, -2.4, 0.8, 3.0], "optB88-vdW": [1.73, 1.73, -1.4, 1.6, 3.7], "RPBE": [0.78, 0.78, 8.7, 10.0, 10.8], "log10_prefactor": 16.9}], "H2*": [{"step": "H2* → H2(g)", "values": "as above"}, {"step": "H2* → 2 H*", "values": "as above"}], "CH2CHCH2*": [{"step": "CH2CHCH2* → CH2CHCH* + H*", "values": "as above"}]}, "the_precursor_alone": {"about": "One dose and purge of the precursor on the clean face at 400 °C, in rev-vdW-DF2's simulation.", "gases_given_off_less_taken_up_per_nm2": {"H2(g)": 7.5, "Ni(CH2CHCH2)2(g)": -1.6, "C2H2(g)": 0.59, "CH3CHCH2(g)": 0.017}, "left_on_each_nm2": {"C2*": 4.3}, "one_of_its_routes": "3/2 NiAl(s) + Ni(CH2CHCH2)2(g) → 1/2 Ni5Al3(s) + 3 C2H2(g) + 2 H2(g)", "steps": [{"step": "Ni(CH2CHCH2)2(g) → Ni(CH2CHCH2)2*", "values": "as above"}, {"step": "Ni(CH2CHCH2)2* → Ni(CH2CHCH2)* + CH2CHCH2*", "values": "as above"}, {"step": "Ni(CH2CHCH2)* → Ni(CH2CHCH)* + H*", "values": "as above"}, {"step": "Ni(CH2CHCH)* → Ni* + CH2CHCH*", "values": "as above"}, {"step": "CH2CHCH2* → CH2CHCH* + H*", "values": "as above"}, {"step": "CH2CHCH* → CHCHCH* + H*", "times": "2", "values": "as above"}, {"step": "CHCHCH* → C2H2* + CH*", "times": "2", "values": "as above"}, {"step": "2 CH* → C2H2*", "values": "as above"}, {"step": "C2H2* → C2H2(g)", "times": "3", "values": "as above"}, {"step": "2 H* → H2*", "times": "2", "values": "as above"}, {"step": "H2* → H2(g)", "times": "2", "values": "as above"}, {"step": "Ni* → Ni(s)", "values": "as above"}, {"step": "5/2 NiAl(s) → 1/2 Ni5Al3(s) + Al*", "times": "3/5", "reaction_energy_eV": {"rev-vdW-DF2": 1.19, "r²SCAN+rVV10": 1.42, "optB88-vdW": 1.12, "RPBE": 1.33}}, {"step": "2/3 Ni(s) + Al* → 1/3 Ni2Al3(s)", "times": "3/2", "reaction_energy_eV": {"rev-vdW-DF2": -1.22, "r²SCAN+rVV10": -1.33, "optB88-vdW": -1.2, "RPBE": -1.33}}, {"step": "5/9 Ni2Al3(s) → 2/9 Ni5Al3(s) + Al*", "times": "9/10", "reaction_energy_eV": {"rev-vdW-DF2": 0.91, "r²SCAN+rVV10": 1.05, "optB88-vdW": 0.9, "RPBE": 1.02}}]}, "by_thermodynamics": {"about": "Each reactant's most favourable overall reaction by itself or with the film, whatever its rate, among the calculated solids and this network's gases, by rev-vdW-DF2's free energy at 300 °C.", "Ni(CH2CHCH2)2": {"reaction": "3/2 NiAl(s) + Ni(CH2CHCH2)2(g) → 1/2 Ni5Al3(s) + 7/2 C(s) + 5/2 CH4(g)", "electronic energy, and free energy at 200, 300 and 400 °C with each gas at 1 bar, in eV": {"rev-vdW-DF2": [-4.17, -4.91, -5.05, -5.19], "r²SCAN+rVV10": [-4.21, -4.95, -5.09, -5.23], "optB88-vdW": [-4.21, -4.95, -5.1, -5.23], "RPBE": [-3.55, -4.29, -4.43, -4.57]}, "agreement": "The functionals agree on the sign at 300 °C, where they differ by up to 0.67 eV, or 14% of its mean size."}, "AlCl3": {"reaction": "AlCl3(g) → 1/2 [AlCl3]2(g)", "electronic energy, and free energy at 200, 300 and 400 °C with each gas at 1 bar, in eV": {"rev-vdW-DF2": [-0.63, -0.22, -0.14, -0.06], "r²SCAN+rVV10": [-0.72, -0.3, -0.23, -0.15], "optB88-vdW": [-0.65, -0.24, -0.16, -0.08], "RPBE": [-0.46, -0.05, 0.03, 0.11]}, "agreement": "The functionals disagree on the sign at 300 °C, where they differ by up to 0.26 eV, or 186% of its mean size."}, "H2": "none"}, "decomposition_in_the_gas": {"method": "Single points in Gaussian bases in our DFT code, on PBE0-D3(BJ) structures, for the single steps that a search with the learned potential OrbMol-v2 found likeliest. Saddles have transition-state theory's rates, and bonds that break without one a ceiling, from rejoining at every collision. The rates are for 10 Pa of the vapour in 100 Pa of N2, and are forward ones alone, so less is lost where the products rejoin. Surfaces, chains and routes of several steps aren't counted, and can be far faster. Against 5 measured rates of silanes' and aluminium alkyls' eliminations at high pressure, the rates were off by a mean factor of 18.1 in ωB97M-V, 19.8 in PBE0-D3(BJ) and 86.0 in r²SCAN-D4. As free-energy barriers, in ωB97M-V, 8 differences between them of over 0.2 eV (0.68 on average) were 29% off, and 100% had the right sign. So ωB97M-V missed our pass mark (tenfold, with differences under 50% off and 85% right in sign). No transition metal's rate was checked, nor the slowing at low pressure. These rates aren't in the simulation.", "Ni(CH2CHCH2)2": {"fastest_at_400_°C": "Ni(CH2CHCH2)2 → Ni + CH2CHCH2CH2CHCH2", "doubts": ["Some of these results are doubtful; see the notes after them."], "log10 of a ceiling on the calculated channels' forward rate per second at 200, 300 and 400 °C": {"ωB97M-V": [-9.1, -4.5, -1.2], "PBE0-D3(BJ)": [-11.0, -6.0, -2.5], "r²SCAN-D4": [-18.6, -11.8, -7.0], "ωB97M(2)": [-25.7, -17.7, -12.1], "CCSD(T)": [-18.4, -12.1, -7.7]}, "notes_on_the_results": {"doubts": ["The fastest channel, Ni(CH2CHCH2)2 → Ni + CH2CHCH2CH2CHCH2, needs a change of spin, so its real rate may be lower by many powers of ten.", "ωB97M-V's energy of Ni(CH2CHCH2)2 → Ni + CH2CHCH2CH2CHCH2 is 84 kJ/mol below CCSD(T)'s 334 (both electronic), so the main value is unsure.", "The energy of Ni(CH2CHCH2)2 → Ni + CH2CHCH2CH2CHCH2 by ωB97M(2) lies 66 kJ/mol outside the other functionals' 250 to 357 (all electronic). Either side may be wrong."]}}, "AlCl3": {"fastest_at_400_°C": "AlCl3 → AlCl2 + Cl", "log10 of a ceiling on the calculated channels' forward rate per second at 200, 300 and 400 °C": {"ωB97M-V": [-40.4, -30.4, -24.0], "PBE0-D3(BJ)": [-38.6, -28.8, -22.6], "r²SCAN-D4": [-38.8, -29.1, -22.9], "ωB97M(2)": [-39.3, -29.6, -23.4], "CCSD(T)": [-39.3, -29.6, -23.4]}, "notes_on_the_results": {"doubts": ["The splitting of Al2Cl6 isn't counted as decomposition. In ωB97M-V, 0.134% of the formula units in 10 Pa are single AlCl3 at 100 °C, and 99.8% at 400 °C. The total lacks their reactions with each other, and the oligomers' own channels."]}}, "H2": {"fastest_at_400_°C": "H2 → 2 H", "log10 of a ceiling on the calculated channels' forward rate per second at 200, 300 and 400 °C": {"ωB97M-V": [-39.8, -31.6, -25.8], "PBE0-D3(BJ)": [-38.0, -30.1, -24.5], "r²SCAN-D4": [-39.4, -31.3, -25.6], "ωB97M(2)": [-39.8, -31.6, -25.8], "CCSD(T)": [-40.2, -31.9, -26.1]}}}}, "simulated_growth": {"about": "Simulated every 25 °C. Growth is the metal's atoms a nm² in the last cycle, and counts from 0.15. It's unlimited, as in chemical vapour deposition, if it's over 30 or if a dose of the precursor by itself still deposits over a quarter as much after 200 to 1,900 s of it, on the shared steps, which lack any traps or routes that this cycle's add. That deposit may then still be changing, by tenfold or more. What one reactant deposits otherwise is named at about that share, and etching is a net loss of the metal. Such rates assume an endless supply of gas. Self-limited growth needn't be saturated, since the cycle may clear the residues that stop a reactant by itself. A window is where growth is self-limited, the metal's share of the deposit is within 9 at.% of the film's, the precursor doesn't go on depositing with its residues, and no foreign solid is named. One is named only if it's favoured at the end of every dose (in unlimited growth, of the precursor's), among the elements and the incomplete set of compounds, nearly all binary, that were calculated. The face also has to hold over one atom a nm² of each of its foreign elements, even if only in whole ligands, so a solid may be favoured within a window too. Of several, the one that gains most for each of its atoms is named, though another may be more stable. Wherever growth passed those tests as self-limited, up to five cycles were also run with the precursor's dose 100 times as long, and likewise with that of any co-reactant with Al or Zn. The precursor's part of a deposit is its metal, and that co-reactant's is all the rest. Unless that part was then under 4.5 atoms a nm², or under 7.5 times the usual growth, whole runs followed with the dose 10 and 100 times as long, and one that swings gives its mean. A rise from one length to the next is steep if each usual dose's length adds over 0.15 atoms a nm², and over a quarter of the usual growth. Growth doesn't count as self-limited where that part passes 45 atoms a nm² (80 for the precursor on a metal, with a co-reactant of Si or B, or with one of Al or Zn where the precursor alone deposits under 0.15) with or after a steep rise, even if it then levels off. Where the hundredfold dose gave under 45, but over 13.5 and over 22.5 times the usual growth, a dose 1,000 times as long was run too, which counts only if its own rise is steep. All those runs start from the clean face, which a longer dose can poison sooner, so a rise can be missed. The amounts are given up to 400 °C, and not for the further runs. All four functionals put every checked deposition from a halide, a carbonyl or RuO4 too far uphill, by about half of its enthalpy's mean size, so a lack of growth, or etching, may be false even where they agree.", "doubt": "Any metal from the precursor by itself grows at this compound face's rates, though it would soon cover the face, so such growth may be false. The precursor's carbon has no sink in the model's main runs, so any that stays shuts the face, and limits the growth by assumption. A lack of deposition by the precursor alone, or a window's upper end, is therefore no sign that it's stable. In the other limit, if its carbon can also become graphite with no barrier, which may be too easy, the precursor alone first goes on depositing at 150 °C in rev-vdW-DF2. Only bare C atoms and chains become graphite, so any other fragments can jam the face, and delay that by over 100 K.", "rev-vdW-DF2": {"outcomes": {"50 to 100 °C": "no growth of NiAl, with solid C favoured", "125 to 275 °C": "self-limited growth, off the film's composition, with solid C favoured", "300 to 350 °C": "self-limited growth, off the film's composition; the precursor by itself deposits more if its residues can form Ni3C (which is unstable to its elements at 300 °C, and so stands for an impure film)", "375 to 650 °C": "self-limited growth, off the film's composition"}, "°C": [100, 150, 200, 250, 300, 350, 400], "Ni in a cycle": [0.09, 0.28, 0.78, 1.6, 2.0, 1.8, 1.6], "Al in a cycle": [0, 0, 0.14, 0.92, 0.72, 0.61, 0.54], "Ni from the precursor alone, with no sink for its carbon": [0.011, 0, 0.0064, 0.067, 0.32, 0, 0], "the same if its residues can form solids": [0.011, 0, 0.0069, 0.086, 0.51, 0.75, 0], "Ni from the precursor alone, if its residues can form solids, and its carbon graphite, with no barrier": [0.011, 0.25, 3.2, 39, 420, 3300, 17000], "atoms a nm² in a cycle with longer doses of Ni(CH2CHCH2)2": {"275 °C": {"times as long": [1, 10, 100], "Ni": [1.9, 3.4, 19], "Al": [0.95, 1.4, 2.7]}, "300 °C": {"times as long": [1, 10, 100], "Ni": [2.0, 4.9, 34], "Al": [0.72, 1.6, 2.9]}}, "C left in broken ligands by its first dose": [6.4, 7.8, 8.6, 8.6, 8.6, 8.6, 8.6], "at_100_°C_where_the_cycles_give_no_growth": {"left_on_each_nm2": {"Cl*": 4.8, "Ni(CH2CHCH2)*": 2.0, "C2H2*": 1.7, "AlCl3*": 1.2}}}, "r²SCAN+rVV10": {"outcomes": {"50 to 100 °C": "no growth of NiAl, with solid C favoured", "125 to 200 °C": "self-limited growth, off the film's composition, with solid C favoured", "225 to 550 °C": "self-limited growth, off the film's composition", "575 to 600 °C": "self-limited growth, off the film's composition; a dose converts or removes nearly all of the main solid within reach, so the amounts may depend on that assumed depth", "625 to 650 °C": "self-limited growth, off the film's composition"}, "°C": [100, 150, 200, 250, 300, 350, 400], "Ni in a cycle": [0.033, 0.45, 1.5, 1.9, 1.8, 1.6, 1.5], "Al in a cycle": [0, 0, 0.013, 0.23, 1.1, 0.6, 0.5], "Ni from the precursor alone, with no sink for its carbon": [0, 0, 0, 0, 0, 0, 0], "Ni from the precursor alone, if its residues can form solids, and its carbon graphite, with no barrier": [0, 0.27, 2.1, 24, 280, 2400, 14000], "C left in broken ligands by its first dose": [6.3, 6.8, 11, 8.6, 8.6, 8.6, 8.6], "at_100_°C_where_the_cycles_give_no_growth": {"left_on_each_nm2": {"Ni(CH2CHCH2)*": 2.4, "Cl*": 2.2, "AlCl2*": 2.0, "C2H2*": 1.5}, "most_limiting_step": "Ni(CH2CHCH)* → Ni* + CH2CHCH*, in the dose and purge of AlCl3. Its barrier on the bare face is 1.04 eV. Made ten times faster both ways, it raises the growth a few cycles later from 0.033 to 0.13, the most of 21 tried that pile up no residue. Over the last 20 of 200 more cycles the mean growth is 0.071 with that haste, and 0.033 without. It makes a bare adatom, which real growth may not need."}}, "optB88-vdW": {"outcomes": {"50 to 150 °C": "no growth of NiAl, with solid C favoured", "175 to 275 °C": "self-limited growth, off the film's composition, with solid C favoured", "300 °C": "self-limited growth, off the film's composition, with solid C favoured; the precursor by itself deposits more if its residues can form Ni3C (which is unstable to its elements at 300 °C, and so stands for an impure film)", "325 to 350 °C": "self-limited growth, off the film's composition; the precursor by itself deposits more if its residues can form Ni3C (which is unstable to its elements at 300 °C, and so stands for an impure film)", "375 to 650 °C": "self-limited growth, off the film's composition"}, "°C": [100, 150, 200, 250, 300, 350, 400], "Ni in a cycle": [0, 0.1, 0.23, 1.2, 3.1, 3.1, 2.4], "Al in a cycle": [0, 0, 0.02, 0.41, 1.0, 1.0, 0.78], "Ni from the precursor alone, with no sink for its carbon": [0, 0.024, 0.019, 0.051, 0.52, 0, 0], "the same if its residues can form solids": [0, 0.024, 0.019, 0.065, 0.99, 3.7, 0], "Ni from the precursor alone, if its residues can form solids, and its carbon graphite, with no barrier": [0, 0.052, 1.5, 12, 110, 810, 3600], "atoms a nm² in a cycle with longer doses of Ni(CH2CHCH2)2": {"225 °C": {"times as long": [1, 10, 100], "Ni": [0.54, 1.3, 5.4], "Al": [0.12, 0.12, 0.13]}, "250 °C": {"times as long": [1, 10, 100], "Ni": [1.2, 2.7, 14], "Al": [0.41, 0.48, 0.54]}, "275 °C": {"times as long": [1, 10, 100], "Ni": [2.3, 5.3, 34], "Al": [0.77, 1.5, 1.6]}, "300 °C": {"times as long": [1, 10, 100], "Ni": [3.1, 8.8, 65], "Al": [1.0, 2.6, 2.6]}, "325 °C": {"times as long": [1, 10, 100], "Ni": [3.6, 9.3, 64], "Al": [1.2, 2.8, 2.8]}}, "still_changing_in_the_last_cycle": "150 °C", "earlier_cycles_that_did_grow_where_the_last_doesn't,_if_ten_or_more": {"150 °C": 12}, "C left in broken ligands by its first dose": [5.2, 5.1, 6.2, 8.5, 8.5, 8.6, 8.6], "at_150_°C_where_the_cycles_give_no_growth": {"left_on_each_nm2": {"Cl*": 2.8, "C2H2*": 2.4, "AlCl3*": 1.4, "Ni(CH2CHCH2)*": 0.96}, "most_limiting_step": "None was confirmed. Making Ni(CH2CHCH2)* → Ni(CH2CHCH)* + H* ten times faster both ways raises the growth a few cycles later from 0.099 to 0.18, the most of 26 tried that pile up no residue, but that gain fades. Over the last 20 of 200 more cycles the mean growth is 0.11 with that haste, and 0.075 without. No other step was followed so long."}}, "RPBE": {"outcomes": {"50 to 475 °C": "no growth of NiAl", "500 to 575 °C": "etching", "600 to 650 °C": "etching; a dose converts or removes nearly all of the main solid within reach, so the amounts may depend on that assumed depth"}, "°C": [100, 150, 200, 250, 300, 350, 400], "Ni in a cycle": [0, 0, 0, 0, 0, 0, -0.0074], "Al in a cycle": [0, 0, 0, 0, 0, -0.013, -0.0086], "Ni from the precursor alone, with no sink for its carbon": [0, 0, 0, 0, 0, 0, 0], "Ni from the precursor alone, if its residues can form solids, and its carbon graphite, with no barrier": [0, 0, 0, 0, 0, 0, 0], "still_changing_in_the_last_cycle": "350 and 400 to 425 °C", "where_the_film_loses_almost_only_Al,_which_can't_last": "325 and 375 °C", "C left in broken ligands by its first dose": [0, 0, 0, 0, 0, 0, 0], "at_400_°C_where_the_cycles_give_no_growth": {"left_on_each_nm2": {"Ni*": 1.2}}}, "rev-vdW-DF2, if every adsorbate crowds every other": {"50 to 150 °C": "no growth of NiAl, with solid C favoured", "175 to 200 °C": "self-limited growth, off the film's composition, with solid C favoured", "225 °C": "growth, off the film's composition, with solid C favoured; the deposit rises steeply with a longer dose of Ni(CH2CHCH2)2, to several layers", "250 to 425 °C": "unlimited growth, off the film's composition, with solid C favoured", "450 to 650 °C": "unlimited growth, off the film's composition, with solid C favoured; the precursor by itself deposits more if its residues can form Ni3C (which is unstable to its elements at 300 °C, and so stands for an impure film)"}, "rev-vdW-DF2, if a metal atom can join or leave the film with one halogen, as at a kink": {"50 to 100 °C": "no growth of NiAl, with solid C favoured", "125 to 275 °C": "self-limited growth, off the film's composition, with solid C favoured", "300 to 350 °C": "self-limited growth, off the film's composition; the precursor by itself deposits more if its residues can form Ni3C (which is unstable to its elements at 300 °C, and so stands for an impure film)", "375 to 650 °C": "self-limited growth, off the film's composition"}}, "one_simulated_cycle": {"about": "Cycle 20 of rev-vdW-DF2's simulation at 275 °C, on each nm². Only the largest amounts are given.", "doses": [{"dose": "Ni(CH2CHCH2)2", "gases_given_off_less_taken_up": {"H2(g)": 7.4, "Ni(CH2CHCH2)2(g)": -1.9, "C2H2(g)": 1.8, "CH3CHCH2(g)": 0.04}, "left_after_its_purge": {"C2*": 4.3, "Cl*": 0.052}, "change_in_solids": {"Ni3Al(s)": 1.4, "Ni5Al3(s)": -0.46}}, {"dose": "AlCl3", "gases_given_off_less_taken_up": {"[AlCl3]2(g)": -0.62, "AlCl3(g)": 0.14}, "left_after_its_purge": {"C2*": 4.3, "Cl*": 3.4}, "change_in_solids": {"Ni3Al(s)": -1.4, "Ni5Al3(s)": 0.82}}, {"dose": "H2", "gases_given_off_less_taken_up": {"H2(g)": -9.0, "C2H4(g)": 3.1, "HCl(g)": 2.9, "CH4(g)": 0.3, "C2H2(g)": 0.18, "CH3CHCH2(g)": 0.17, "AlCl3(g)": 0.16}, "left_after_its_purge": {"C2*": 0.5, "C*": 0.073, "Cl*": 0.053}, "change_in_solids": {"Ni3Al(s)": 0.19, "Ni5Al3(s)": -0.12}}]}, "simulated_window_up_to_400_°C": {"rev-vdW-DF2": "none", "r²SCAN+rVV10": "none", "optB88-vdW": "none", "RPBE": "none", "agreement": "No functional has one.", "rev-vdW-DF2, if every adsorbate crowds every other": "none", "rev-vdW-DF2, if a metal atom can join or leave the film with one halogen, as at a kink": "none", "self-limited growth, without the window's other conditions": {"rev-vdW-DF2": "125 to 400 °C", "r²SCAN+rVV10": "125 to 400 °C", "optB88-vdW": "175 to 400 °C", "RPBE": "none"}}}